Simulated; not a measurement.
{"formula": "Cs4US5", "space_group": "I4", "property": "band gap", "method": {"name": "HSE06, without phonons or spin–orbit coupling, but for the values that name the coupling", "program": "dft", "known_error": "In our three tests on gaps that end in an empty f level, HSE06 without spin–orbit coupling lay 0 to 1.1 eV above the measured optical gap."}, "notes": ["The change that spin–orbit coupling makes to the gap is from HSE06 made self-consistent with it.", "Coordinates of k are in the reciprocal axes of the conventional cell."], "values": {"band_gap_eV": 2.23, "gap_type": "indirect", "valence_top_at": "zone-boundary point k = (1, 0, 0)", "conduction_bottom_at": "zone-boundary point k = (0.5, 0.5, 0.5)", "least_direct_gap_eV": 2.31, "least_direct_gap_at": "zone-boundary point k = (0.5, 0, 0.5)", "band_gap_with_spin_orbit_eV": 1.83, "least_direct_gap_with_spin_orbit_eV": 1.91}, "structure": {"cell": {"a": 10.316, "c": 6.714}, "sites": [["Cs", "8c", 0.0794, 0.3113, 0], ["U", "2a", 0, 0, 0.4692], ["S", "2a", 0, 0, 0.0973], ["S", "8c", 0.087, 0.2263, 0.5024]], "relaxed_in": "r²SCAN+rVV10", "starting_structure": "a calculated one from the Open Quantum Materials Database"}, "ground_state": {"method": "r²SCAN+rVV10", "program": "dft", "energy_above_hull_meV_per_atom": 53, "band_gap_eV": 1.18, "band_gap_with_spin_orbit_eV": 0.96, "magnetic_order": "none"}, "notes_on_the_results": {"notes": ["The remaining notes are on the crystal's structure and ground state.", "Another structure of this formula, one built by analogy with a form of K₄UO₅, in space group P-1, lies 53 meV per atom below the crystal."]}, "run_times": {"this_property": ["HSE06 single point with band energies, 3 runs (10 atoms): from 98 s (45 k-points, bands at 1 k-point) to 2.8 min (3×3×3 k-mesh, bands at 4 k-points) on 16 vCPUs, summing to 6.9 min.", "HSE06+SOC single point with band energies (10 atoms, 3×3×3 k-mesh, bands at 4 k-points): 16 min on 16 vCPUs (Intel Xeon).", "Together these used 6.1 vCPU-hours."]}}